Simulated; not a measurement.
{"formula": "Ba2CaSi2O6", "space_group": "R-3m", "property": "surface energy and band edges", "of": {"face": "(0 0 0 1)", "termination": "Si, with Ba at 0.45 Å beneath it as cut"}, "method": {"name": "r²SCAN on a slab, with HSE06 for the band edges that are marked so", "program": "dft", "known_error": "In our tests on ten faces, ionisation energies were on average 0.4 eV off in HSE06 and 0.8 in r²SCAN, and up to 1.1 and 1.7 too low (MgO), and seven faces' affinities 0.3 and 0.4 eV off on average, and up to 0.9 and 1.2; the surface energy is untested."}, "notes": ["The band edges given are the crystal's own.", "Broken Si–Si bonds may be left dangling, and a face that rebonds can have a far lower energy and other band edges.", "The surface stress is rough: in our test on one face of a metal, it went from 0.8 to 1.9 N/m with the mesh and the thickness.", "The cut breaks 3.3 Si–Si (2.29 Å) bonds per nm², for the two new faces together.", "The slab is bare and stoichiometric. A learned potential (PET-OMat) chose its cut and starting positions, from which r²SCAN relaxed it, with its middle held. A reconstruction may have been missed.", "The remaining notes are on the crystal's structure and ground state.", "The gap in r²SCAN is typically 20 to 30% too narrow, by our tests."], "caution": "Some of these results are doubtful; see the notes after them.", "structure": {"cell": {"a": 5.89, "c": 18.088}, "sites": [["Ba", "6c", 0, 0, 0.2546], ["Ca", "3a", 0, 0, 0], ["Si", "6c", 0, 0, 0.4367], ["O", "18h", 0.15, 0.85, 0.5948]], "relaxed_in": "r²SCAN", "starting_structure": "a calculated one from the Alexandria database", "slab": {"atoms": 33, "thickness_A": 18.1, "surface_cell": {"a": 5.89, "b": 5.89, "gamma": 120.0}}}, "values": {"surface_energy_J_per_m2": null, "ionisation_energy_eV": 5.24, "electron_affinity_eV": 1.51, "ionisation_energy_hse06_eV": 5.81, "electron_affinity_hse06_eV": 1.26, "work_function_eV": 3.61, "gap_at_face_eV": 0.0, "tensile_surface_stress_averaged_over_directions_N_per_m": -0.2, "outer_atoms_move_out_from_slab_middle_A": {"Si": -0.02}}, "ground_state": {"method": "r²SCAN", "program": "dft", "energy_above_hull_meV_per_atom": 108, "magnetic_order": "none"}, "notes_on_the_results": {"notes": ["Relaxed in a learned potential, the crystal would itself distort in this face's cell. That may have lowered the surface energy by up to 0.20 J/m², so it isn't given as a value. The slab's free planes may have distorted too, so its other values are less sure.", "The face has states of its own at the Fermi level. Moments or a larger reconstruction could open a gap and lower the energy.", "HSE06 was run on a mesh that is coarse for a slab with no gap, so its band edges are less sure."]}, "run_times": {"this_property": ["The learned potential PET-OMat, first guess at the structure, which DFT may not use (11 atoms): 9 s on 4 vCPUs (AMD EPYC).", "The learned potential PET-OMat, screening and relaxations of candidate slabs, 3 runs (at most 128 atoms): from 60 s (1 face) to 13 min (13 faces) on 16 vCPUs (AMD EPYC), summing to 18 min.", "r²SCAN relaxation in a fixed cell, 6 runs (cell with vacuum): from 10 s (22 atoms, 49 k-points, 3 steps) to 6.1 min (66 atoms, 28 k-points, 10 steps) on 16 vCPUs, summing to 9.1 min.", "r²SCAN relaxation in a fixed cell (22 atoms, 9 k-points, cell with vacuum, 6 steps): 26 s on 4 vCPUs (Intel Xeon).", "r²SCAN single point, 8 runs: from 9 s (22 atoms, 100 k-points, cell with vacuum) to 83 s (66 atoms, 50 k-points, cell with vacuum) on 16 vCPUs, summing to 4.3 min.", "r²SCAN single point, 2 runs (22 atoms): 16 s (30 k-points) and 17 s (16 k-points, cell with vacuum) on 4 vCPUs (Intel Xeon).", "HSE06 single point with band energies (11 atoms, 25 k-points, bands at 2 k-points): 14 s on 16 vCPUs (Intel Xeon).", "r²SCAN single point with band energies, 2 runs (11 atoms, bands at 1 k-point): 5 s (25 k-points) and 5 s (50 k-points) on 4 vCPUs (Intel Xeon).", "HSE06 single point, 2 runs (cell with vacuum): 38 s (22 atoms, 16 k-points) and 4.1 min (44 atoms, 8 k-points) on 16 vCPUs (Intel Xeon).", "Together these used 9.7 vCPU-hours.", "These runs were for 3 cuts of its faces together."]}}